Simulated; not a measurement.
{"formula": "LiCaGaN2", "space_group": "P2_1/c", "property": "surface energy and band edges", "of": {"face": "(0 1 0)", "termination": "CaGaN, with LiN at 0.19 Å beneath it as cut"}, "method": {"name": "r²SCAN on a slab, with HSE06 for the band edges that are marked so", "program": "dft", "known_error": "In our tests on ten faces, ionisation energies were on average 0.4 eV off in HSE06 and 0.8 in r²SCAN, and up to 1.1 and 1.7 too low (MgO), and seven faces' affinities 0.3 and 0.4 eV off on average, and up to 0.9 and 1.2; the surface energy is untested."}, "notes": ["The band edges are the crystal's own, and leave out the face's states in the gap.", "The cut breaks 11.8 Ca–N (2.49 to 2.55 Å), 5.9 Ga–N (1.97 Å) and 5.9 Li–N (2.23 Å) bonds per nm², for the two new faces together.", "The slab is bare and stoichiometric. A learned potential (PET-OMat) chose its cut and starting positions, from which r²SCAN relaxed it, with its middle held. A reconstruction may have been missed.", "The remaining notes are on the crystal's structure and ground state.", "The gap in r²SCAN is typically 20 to 30% too narrow, by our tests."], "caution": "Some of these results are doubtful; see the notes after them.", "values": {"surface_energy_J_per_m2": 1.45, "ionisation_energy_eV": 3.92, "electron_affinity_eV": 1.12, "ionisation_energy_hse06_eV": 4.31, "electron_affinity_hse06_eV": 0.81, "gap_at_face_eV": 2.17, "empty_surface_states_below_conduction_bottom_eV": 0.63, "tensile_surface_stress_averaged_over_directions_N_per_m": 0.4, "outer_atoms_move_out_from_slab_middle_A": {"Ca": -0.04, "N": -0.11, "Ga": -0.26}}, "structure": {"cell": {"a": 5.77, "b": 6.909, "c": 5.876, "beta": 90.04}, "sites": [["Li", "4e", 0.1317, 0.105, 0.0895], ["Ca", "4e", 0.4778, 0.1269, 0.7573], ["Ga", "4e", 0.1237, 0.6402, 0.0786], ["N", "4e", 0.2209, 0.1111, 0.4299], ["N", "4e", 0.2392, 0.638, 0.402]], "relaxed_in": "r²SCAN", "starting_structure": "a calculated one from the Materials Project", "slab": {"atoms": 60, "thickness_A": 20.7, "surface_cell": {"a": 5.77, "b": 5.88, "gamma": 90.0}}}, "ground_state": {"method": "r²SCAN", "program": "dft", "energy_above_hull_meV_per_atom": 0, "magnetic_order": "none"}, "notes_on_the_results": {"notes": ["Relaxing moves Li atoms by up to 1.6 Å, so the values are of a face that has rearranged, and may no longer end as it was cut.", "Another cut of this face gives 1.48 J/m²."]}, "run_times": {"this_property": ["The learned potential PET-OMat, first guess at the structure, which DFT may not use (20 atoms): 10 s on 4 vCPUs (AMD EPYC).", "The learned potential PET-OMat, screening and relaxations of candidate slabs, 3 runs (at most 128 atoms): from 76 s (1 face) to 10 min (17 faces) on 16 vCPUs (AMD EPYC), summing to 13 min.", "r²SCAN relaxation in a fixed cell, 8 runs (cell with vacuum): from 15 s (40 atoms, 9 k-points, 5 steps) to 54 s (120 atoms, 6 k-points, 4 steps) on 16 vCPUs (AMD EPYC), summing to 3.8 min.", "r²SCAN single point, 9 runs (cell with vacuum): from 10 s (40 atoms, 12 k-points) to 42 s (120 atoms, 6 k-points) on 16 vCPUs (AMD EPYC), summing to 3.2 min.", "r²SCAN single point, 6 runs: from 12 s (20 atoms, 60 k-points) to 29 s (40 atoms, 9 k-points, cell with vacuum) on 4 vCPUs (AMD EPYC), summing to 1.9 min.", "r²SCAN single point with band energies, 4 runs (cell with vacuum): from 41 s (60 atoms, 12 k-points, bands at 22 k-points) to 96 s (120 atoms, 6 k-points, bands at 14 k-points) on 16 vCPUs (AMD EPYC), summing to 4.5 min.", "r²SCAN single point with band energies, 2 runs (20 atoms, bands at 1 k-point): 12 s (36 k-points) and 15 s (48 k-points) on 4 vCPUs (AMD EPYC).", "HSE06 single point, 5 runs: from 19 s (20 atoms, 48 k-points) to 60 s (80 atoms, 2 k-points, cell with vacuum) on 16 vCPUs (AMD EPYC), summing to 3.5 min.", "Together these used 7.6 vCPU-hours.", "These runs were for 4 cuts of its faces together."]}}